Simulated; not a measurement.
{"formula": "CoPt3", "space_group": "Pm-3m", "property": "relaxed structure and ground state", "method": {"name": "optB86b-vdW", "program": "VASP 6.6.1", "in_general": "The crystal is relaxed with density functional theory in VASP, a plane-wave PAW code, using optB86b-vdW, a nonlocal van der Waals functional, with spin. DFT starts from a learned potential's guess (PET-MAD or PET-OMat) where that lies near the starting structure, and from the starting structure too where the guess goes far. A few collinear magnetic orders are tried wherever a moment survives, and the relaxation keeps the starting symmetry unless such an order lowers it. All this is at 0 K, for perfectly ordered crystals, without zero-point energy, spin–orbit coupling or a Hubbard U. VASP gives the energies, forces and stresses, and our own optimiser moves the atoms and the cell, with the stress corrected for the finite cutoff.", "caveats": ["This functional's exchange is a GGA's, which makes a magnetic insulator's gap far too narrow, or closes it. In our test rev-vdW-DF2 gave NiCl₂ 1.0 eV, where HSE06 gave 4.2."]}, "notes": ["This functional's exchange is a GGA's, which makes a magnetic insulator's gap far too narrow, or closes it. In our test rev-vdW-DF2 gave NiCl₂ 1.0 eV, where HSE06 gave 4.2."], "structure": {"cell": {"a": 3.859}, "sites": [["Co", "1a", 0, 0, 0], ["Pt", "3c", 0, 0.5, 0.5]], "relaxed_in": "optB86b-vdW", "starting_structure": "a measured one from the Crystallography Open Database", "before_relaxation": {"space_group": "Pm-3m", "cell": {"a": 3.831}, "sites": [["Co", "1a", 0, 0, 0], ["Pt", "3c", 0, 0.5, 0.5]]}}, "values": {"volume_Å3_per_atom": 14.37, "density_g_per_cm3": 18.61, "formation_energy_eV_per_atom": -0.05, "band_gap_eV": 0.0, "magnetic_order": "ferromagnetic", "net_spin_moment_μB_per_formula_unit": 2.87, "largest_atomic_spin_moment_μB": 1.98}, "measured": ["Measured at an unlisted temperature: a = 3.831 Å (Geisler and Martin, Journal of Applied Physics 23, 375, 1952; COD 1524398). The relaxed volume is 2.2% larger."], "notes_on_the_results": {"notes": ["Relaxed CoPt₃: space group Pm-3m, 4 atoms in the primitive cell, 14.37 Å³ per atom, 18.61 g/cm³", "Neighbours: Co has 12 Pt at 2.73 Å [cuboctahedron]. Pt has 4 Co at 2.73 Å and 8 Pt at 2.73 Å [cuboctahedron]. The shortest Co–Co distance is 3.86 Å.", "Formation energy: −0.050 eV per atom, from ferromagnetic hcp Co (space group P6_3/mmc) and fcc Pt (space group Fm-3m).", "Magnetism: ferromagnetic, with a net moment of 2.87 μB per formula unit (μ₀M = 0.582 T). The moments within atomic spheres, whose radii are about 0.4 of each atom's shortest bond and so grow with it, are Co 1.98, Pt 0.32 μB.", "This is the lowest state found from seven collinear starts. On the structure relaxed from parallel spins, rougher runs with fewer k-points give the states these energies in meV per Co, by the share of Co–Co pairs that are opposed: parallel, 0; all at 3.86 Å, +21; 5/6 at 3.86 Å, +47; 2/3 at 3.86 Å, +52. With the full k-points, and relaxed only where that promised a gain, the best other state lies 25 meV per Co higher. The list leaves out the state without moments, which lies at +398.", "Band gap (optB86b-vdW): none, so it is a metal. The density of states at the Fermi level, averaged over about 0.1 eV, is 1.42 per eV per atom. Its spin polarisation is 39%, in favour of the minority spin."]}, "run_times": {"this_calculation": ["VASP, optB86b-vdW single point, 10 runs: from 19 s (4 atoms, 5×5×5 k-mesh, spin-polarised, light settings) to 3.9 min (8 atoms, 216 k-points, spin-polarised, light settings) on 16 vCPUs, summing to 13 min.", "VASP, optB86b-vdW single point (16 atoms, 128 k-points, spin-polarised, light settings): 5.3 min on 32 vCPUs (AMD EPYC).", "The learned potential PET-OMat, finite-difference Hessian to precondition DFT's relaxation, 2 runs (4 atoms): 8 to 9 s each on 4 vCPUs (AMD EPYC).", "VASP, optB86b-vdW relaxation, 2 runs (4 atoms, spin-polarised): 2.3 min (500 k-points, 3 steps) and 13 min (2,048 k-points, 8 steps) on 16 vCPUs (AMD EPYC).", "VASP, optB86b-vdW single point with band energies (4 atoms, 2,048 k-points, bands at 85 k-points, spin-polarised): 99 s on 16 vCPUs (AMD EPYC).", "Together these used 11 vCPU-hours."]}}